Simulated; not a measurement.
{"title": "First ligand exchange, on α-cristobalite SiO₂(101) with 4.9 single silanols per nm²: BCl₃ binds at O–H and loses Cl as HCl, helped by one pyridine from the gas, which leaves bound to the hydrogen halide", "sort": "first ligand exchange", "process": "Steps of this sort occur in a precursor's half-cycle of atomic layer deposition. These molecules and this surface are one of many combinations that were calculated for comparison, and need not be a working process.", "equation": "O–H* + BCl₃ + pyridine → O–BCl₂* + pyridine·HCl", "notation": "A star marks what is bound to the surface. Energies from the gas include the helping molecule's own adsorption.", "surface": "α-cristobalite SiO₂(101) with 4.9 single silanols per nm²", "molecules": ["BCl₃, boron trichloride", "pyridine"], "series": [{"series": "on α-cristobalite SiO₂(101) with 4.9 single silanols per nm²: BCl₃ binds at O–H and loses Cl as HCl, with or without a helper, whose own adsorption counts in energies from the gas", "what_changes": "the helping molecule", "here": "one pyridine from the gas, which leaves bound to the hydrogen halide"}], "method": {"slab": "The slab was cut from the bulk crystal, with two sheets of tetrahedra. Its lowest layers are held at the bulk's places, and their cut bonds are capped with H. Its top was annealed with the learned potential PET-MAD-S 1.6, and r²SCAN+rVV10 then chose among several forms. The cell has r²SCAN+rVV10's own lattice constants. For this record DFT relaxed all but the 40 held atoms of the slab's 112 (Si₃₂H₁₆O₆₄), in a periodic cell of 12.86 by 12.86 Å at 99° (1.63 nm²) that is 27.5 Å high. Any DFT that went into making the slab beforehand, as for its lattice constants, was done in our DFT code, another plane-wave PAW code.", "dft": "Plane-wave PAW DFT in VASP 6.6.1, with a cutoff of 500 eV, the Γ point alone, Gaussian smearing of 0.01 eV and a dipole correction. Each gas is one molecule in a box, at the same cutoff. The PAW datasets are VASP's B_GW, C_GW_new, Cl_h, H_GW, N_GW_new, O_GW_new and Si, whose projectors are applied in real space on slabs. Structures were converged on r²SCAN+rVV10's own forces, to 0.03 eV/Å unless a doubt says otherwise, by our optimiser, in which a learned potential only chooses the next point. Each energy is then a single point from a fresh start, with its total moment held at a whole number. Where a closed shell on a slab had orbitals that polarise easily, or a narrow gap, a start with opposed moments was tried too, and a triplet if that won, if the gap was narrow or, in r²SCAN+rVV10, if one atom had filled and empty levels close together. A molecule with a small gap was tried at other total moments. Other methods began from r²SCAN+rVV10's moments, and on a slab kept an open shell's total. The lowest state is given, and that search can miss a lower one. The values in HSE06-D3(BJ), rev-vdW-DF2 and RPBE are such single points on r²SCAN+rVV10's structures, and not those methods' own minima or saddles. RPBE has no dispersion term, so can put a state that dispersion binds, as it does a large adsorbed molecule, far too high. Short launches in RPBE start each run, seed its spins, and print the charges of r²SCAN+rVV10's orbitals, which they then hold still. Their energies and forces, of which VASP can warn, aren't used.", "search": "Paths were searched with the potential PET-MAD (PET-MAD-S 1.6, learned from r²SCAN without spin), with D3(BJ) added. From 4 choices of reacting atoms it relaxed 224 poses with the bonds half made, tried to climb from 32 of them to saddles, and drove the bonds from 20 other starts, and found 24 paths, repeats included. A second learned potential made 170 further searches for saddles and relaxed 200 poses of the adsorbed gas. 4 of the lowest paths were then tried in DFT. The record gives one that runs downhill from the gas if there is one, and otherwise the lowest, preferring those without side reactions. Each saddle has a negative curvature in DFT, and was followed down on both sides. A lower path, or another reaction altogether, may exist. Any barrier between the gas and the path's start wasn't searched for in DFT.", "clusters": "A value “on a cluster” is the slab's in HSE06-D3(BJ), plus the named method's less HSE06-D3(BJ)'s on C5H9BCl3NOSi, which is cut from each structure around the reacting atoms, with H on its 3 cut bonds. A gas is its own cluster. Those runs are PySCF's, all-electron and scalar-relativistic (X2C), with density fitting and no counterpoise correction. The functionals are in x2c-TZVPPall with added diffuse functions, and the VV10 and rVV10 terms are evaluated on densities that were converged without them. Whatever the cluster leaves out, such as most of a molecule's binding by dispersion, stays the hybrid's. As a test of the cut, the change from r²SCAN+rVV10 to HSE06-D3(BJ) in the reaction energy differs by 0.06 eV between cluster and slab, or 5% of that value. In six other cases, ωB97M-V's values on a cluster lay a mean 0.07 eV (6%) from its values on the whole slab in our DFT code, mostly binding more, and 0.19 eV (25%) for one adsorption.", "zero_point_terms": "They are harmonic, from the vibrations of 18 atoms at and around the reacting bonds, with all the others held. Each is for r²SCAN+rVV10's own states, and needn't suit a method whose value is between others. DFT's are from central differences of 0.03 Å, which soften the turning of an X–H, so that a free H₂'s or HF's reads up to about 200i cm⁻¹. "}, "known_errors": ["This sort of step missed our check against measurements. Against 4 measured apparent activation energies, of silanes with silica's OH and of water with Al–CH₃, with zero-point terms added, r²SCAN+rVV10 was off by 0.27 eV on average (31% of their mean size), and too low in 2. On the same structures the error was 0.26 eV (30%) in HSE06-D3(BJ), 0.28 eV (33%) in rev-vdW-DF2, 0.48 eV (56%) in RPBE. Of 5 differences over 0.3 eV between those cases, r²SCAN+rVV10 had the right sign in 3, and was off by 0.45 eV (55%) on average. One reference was measured in supercritical CO₂, and one is our slope through two measured rates. No barrier of a metal precursor, or on a nitride, was checked. As a rough test of energies, one molecule's ligand exchanges in r²SCAN+rVV10 released this share of a whole cycle's measured heat, which includes the film's condensation: 72% for Al₂O₃. These checks, and any counts of repeated searches, are from calculations in our DFT code, another code. On our DFT code's structures for 81 cases, VASP's barriers and energies differed from that code's by a mean 0.016 eV in r²SCAN+rVV10 (1.4% of their mean size), by 0.009 eV or less in HSE06-D3(BJ) and RPBE (under 1%), and by 0.031 eV in rev-vdW-DF2 (3%). In the 38 quickest of 64 cases that were repeated whole, r²SCAN+rVV10's values differed by a median 0.013 eV (1%). But three of those searches ended with another path or site, and had values up to fourfold, or 1.5 eV, apart.", "In 97 random steps of this kind, searched with one potential, a second search with twice the tries found a path more than 0.1 eV lower, or one with no barrier, in 16, where barriers averaged 0.9 eV. Three slower ones hadn't ended, and neither search can find a mechanism that wasn't among its routes.", "In our DFT code, a finer k-mesh moved barriers and reaction energies by under 0.01 eV on average (under 1%), and by 0.17 eV at most.", "Energies are electronic ones, extrapolated to no smearing, with no zero-point, thermal or entropy terms and no spin–orbit coupling. They hold for this slab and coverage, and the slab's size wasn't varied for this case."], "doubts": ["Some of these results are doubtful; see the notes after them."], "reacting_bonds": {"site_and_mechanism": "at an OH bonded to one Si, with that group's own hydrogen, with pyridine taking the proton", "bonds_to_form": ["B113–O105"], "bonds_to_break": ["O105–H109", "B113–Cl114"], "pairs_that_the_search_drew_together": ["H109–N120", "H109–Cl114"]}, "outcome": "One saddle was found on the path. The path's largest rise is from the path's start to the products apart.", "values": [{"quantity": "barrier, for a later part of the step", "definition": "The energy of the saddle less that of the path's start.", "eV": {"r²SCAN+rVV10": 0.12, "HSE06-D3(BJ)": 0.16, "rev-vdW-DF2": 0.13, "RPBE": 0.12, "ωB97M-V on a cluster": 0.16}, "agreement": "The slab's 3 methods with dispersion span 0.04 eV, or 33% of r²SCAN+rVV10's value.", "zero_point_term_to_add_eV": {"r²SCAN+rVV10": -0.02}}, {"quantity": "saddle's energy from the gas, for a later part of the step", "definition": "The energy of the saddle less that of the reactants apart. It's negative where the saddle lies below the gas's level.", "eV": {"r²SCAN+rVV10": -2.57, "HSE06-D3(BJ)": -2.63, "rev-vdW-DF2": -2.42, "RPBE": -0.92, "ωB97M-V on a cluster": -2.58}, "agreement": "The slab's 3 methods with dispersion agree on the sign, and span 0.21 eV, or 8% of r²SCAN+rVV10's value. RPBE, without dispersion, has the same sign as r²SCAN+rVV10.", "zero_point_term_to_add_eV": {"r²SCAN+rVV10": 0.12}}, {"quantity": "reverse barrier, for a part of the step", "definition": "The energy of the saddle less that of the path's end.", "eV": {"r²SCAN+rVV10": 0.05, "HSE06-D3(BJ)": 0.03, "rev-vdW-DF2": 0.03, "RPBE": 0.08, "ωB97M-V on a cluster": 0.04}, "agreement": "The slab's 3 methods with dispersion span 0.02 eV.", "zero_point_term_to_add_eV": {"r²SCAN+rVV10": 0.0}}, {"quantity": "largest rise", "definition": "Each method's own largest rise from one state to a later one, between the reactants and the products, among the states that it calculated. In r²SCAN+rVV10 it's from the path's start to the products apart.", "eV": {"r²SCAN+rVV10": 1.53, "HSE06-D3(BJ)": 1.6, "rev-vdW-DF2": 1.47, "RPBE": 0.38, "ωB97M-V on a cluster": 1.65}, "agreement": "The slab's 3 methods with dispersion span 0.13 eV, or 8% of r²SCAN+rVV10's value.", "zero_point_term_to_add_eV": {"r²SCAN+rVV10": -0.18}}, {"quantity": "adsorption energy", "definition": "The energy of the adsorbed complex less that of the reactants apart. It's negative where the gas binds, before it reacts. Only places near the reacting sites were searched.", "eV": {"r²SCAN+rVV10": -2.28, "HSE06-D3(BJ)": -2.38, "rev-vdW-DF2": -2.14, "RPBE": -0.73, "ωB97M-V on a cluster": -2.36}, "agreement": "The slab's 3 methods with dispersion agree on the sign, and span 0.24 eV, or 11% of r²SCAN+rVV10's value. RPBE, without dispersion, has the same sign as r²SCAN+rVV10.", "zero_point_term_to_add_eV": {"r²SCAN+rVV10": 0.12}}, {"quantity": "reaction energy", "definition": "The energy of the products apart less that of the reactants apart. It's negative where the step releases energy. The surface after was relaxed from this path's end, and may not be in its lowest form.", "eV": {"r²SCAN+rVV10": -1.17, "HSE06-D3(BJ)": -1.19, "rev-vdW-DF2": -1.08, "RPBE": -0.66, "ωB97M-V on a cluster": -1.09}, "agreement": "The slab's 3 methods with dispersion agree on the sign, and span 0.11 eV, or 9% of r²SCAN+rVV10's value. RPBE, without dispersion, has the same sign as r²SCAN+rVV10.", "zero_point_term_to_add_eV": {"r²SCAN+rVV10": -0.04}}, {"quantity": "reaction energy before anything leaves", "definition": "The energy of the path's end less that of the reactants apart.", "eV": {"r²SCAN+rVV10": -2.62, "HSE06-D3(BJ)": -2.65, "rev-vdW-DF2": -2.45, "RPBE": -1.01, "ωB97M-V on a cluster": -2.62}, "agreement": "The slab's 3 methods with dispersion agree on the sign, and span 0.20 eV, or 8% of r²SCAN+rVV10's value. RPBE, without dispersion, has the same sign as r²SCAN+rVV10.", "zero_point_term_to_add_eV": {"r²SCAN+rVV10": 0.12}}, {"quantity": "desorption energy of what leaves", "definition": "The energy of the products apart less that of the path's end. It includes the surface's relaxation afterwards, and no barrier to it was searched for.", "eV": {"r²SCAN+rVV10": 1.45, "HSE06-D3(BJ)": 1.47, "rev-vdW-DF2": 1.37, "RPBE": 0.34, "ωB97M-V on a cluster": 1.53}, "agreement": "The slab's 3 methods with dispersion agree on the sign, and span 0.10 eV, or 7% of r²SCAN+rVV10's value. RPBE, without dispersion, has the same sign as r²SCAN+rVV10.", "zero_point_term_to_add_eV": {"r²SCAN+rVV10": -0.16}}], "notes": ["A separate search over sites and conformers found no product of this equation alone that lies more than 0.05 eV below this path's.", "No rate is given, since the barrier or the vibrations that were calculated don't support one.", "HSE06-D3(BJ)'s exact exchange is on VASP's coarser grid (PRECFOCK = Fast). "], "states": {"about": "All of these are r²SCAN+rVV10's, unless a key names another method. An atom's number is its place in the cell, and a bonded neighbour is any atom within about 1.3 times the sum of the covalent radii, which at a saddle can be a mere contact. Energies count from the surface before the step, with any arriving gas far away. An imaginary wavenumber is from DFT's curvature along a direction that the optimiser's model gave, so its size is roughly a lower limit. Stiff vibrations are the harmonic ones above 1300 cm⁻¹, of the atoms around the reacting bonds alone. A slab's gap and edges are those of the whole thin slab at its k-points, surface states and underside included, so they aren't the material's own. Where a molecule has no bound empty level, its LUMO is a state of its box. The dipole is the whole cell's, and is positive where its positive end is on top. Bader's charges are from VASP's smooth valence density, in basins that critic2 found, and in tests lay up to 0.23 e from those of our DFT code (about 6% of Si's, and 10% of H's). Bader's charges are left out where their basins were doubtful, and on a slab with covalent bonds between like atoms, where their signs can mislead. Hirshfeld's are on another scale, and are usually several times smaller. ", "in_order": [{"state": "the surface before the step", "is": "a minimum", "lengths_Å": {"O105–H109": 0.96}, "stiff_vibrations_per_cm": [3773], "bonded_neighbours_Å": {"O105": "H109 0.96, Si81 1.63", "H109": "O105 0.96"}, "bader_charges_e": {"O105": -1.49, "H109": 0.69}, "hirshfeld_charges_e": {"O105": -0.28, "H109": 0.17}, "gap_eV": {"r²SCAN+rVV10": 6.71, "HSE06-D3(BJ)": 7.75}, "band_edges_from_the_vacuum_eV": {"r²SCAN+rVV10": {"highest_filled": -8.31, "lowest_empty": -1.6}, "HSE06-D3(BJ)": {"highest_filled": -9.2, "lowest_empty": -1.44}}, "dipole_e_Å": -0.1}, {"state": "the first arriving gas", "is": "a molecule of BCl₃", "lengths_Å": {"B113–Cl114": 1.74}, "bonded_neighbours_Å": {"B113": "Cl114 1.74, Cl115 1.74, Cl116 1.74", "Cl114": "B113 1.74"}, "bader_charges_e": {"B113": 2.09, "Cl114": -0.69}, "hirshfeld_charges_e": {"B113": 0.16, "Cl114": -0.05}, "homo_lumo_gap_eV": {"r²SCAN+rVV10": 5.67, "HSE06-D3(BJ)": 6.54}}, {"state": "the second arriving gas", "is": "a molecule of C₅H₅N", "bonded_neighbours_Å": {"N120": "C119 1.33, C121 1.33"}, "hirshfeld_charges_e": {"N120": -0.17}, "homo_lumo_gap_eV": {"r²SCAN+rVV10": 4.55, "HSE06-D3(BJ)": 5.77}}, {"state": "the adsorbed complex", "is": "a minimum off the path, the lowest that was found with the gas whole, which may lie at another site", "energy_eV": -2.28, "lengths_Å": {"B113–Cl114": 1.82, "Cl116–H102": 2.3, "Cl115–H104": 2.36}, "bonded_neighbours_Å": {"H102": "O98 0.97", "H104": "O100 0.97", "B113": "N120 1.59, Cl114 1.82, Cl116 1.85, Cl115 1.87", "Cl114": "B113 1.82", "Cl115": "B113 1.87", "Cl116": "B113 1.85"}, "hirshfeld_charges_e": {"H102": 0.12, "H104": 0.12, "B113": 0.12, "Cl114": -0.15, "Cl115": -0.08, "Cl116": -0.07}, "gap_eV": {"r²SCAN+rVV10": 4.03, "HSE06-D3(BJ)": 5.07}, "dipole_e_Å": -0.08, "other_bonds_since_the_reactants": "B113–N120 formed"}, {"state": "the path's start", "is": "a minimum", "energy_eV": -2.69, "lengths_Å": {"B113–O105": 1.38, "O105–H109": 4.02, "B113–Cl114": 1.96, "H109–N120": 1.04, "H109–Cl114": 2.13}, "bonded_neighbours_Å": {"O105": "B113 1.38, Si81 1.60", "H109": "N120 1.04", "Cl114": "B113 1.96", "N120": "H109 1.04, C121 1.34, C119 1.34"}, "hirshfeld_charges_e": {"O105": -0.29, "H109": 0.1, "B113": 0.16, "Cl114": -0.11, "N120": 0.0}, "gap_eV": {"r²SCAN+rVV10": 3.48, "HSE06-D3(BJ)": 4.51}, "dipole_e_Å": 0.24}, {"state": "the saddle", "is": "a saddle", "energy_eV": -2.57, "lengths_Å": {"B113–O105": 1.35, "O105–H109": 4.54, "B113–Cl114": 2.36, "H109–N120": 1.05, "H109–Cl114": 2.02}, "angles_deg": {"H109–O105–B113": 55, "Cl114–B113–O105": 98}, "bonded_neighbours_Å": {"O105": "B113 1.35, Si81 1.61", "H109": "N120 1.05", "Cl114": "none", "N120": "H109 1.05, C121 1.34, C119 1.34"}, "hirshfeld_charges_e": {"O105": -0.27, "H109": 0.1, "B113": 0.19, "Cl114": -0.19, "N120": 0.0}, "gap_eV": {"r²SCAN+rVV10": 3.68, "HSE06-D3(BJ)": 4.69}, "dipole_e_Å": 0.2}, {"state": "the path's end", "is": "a minimum", "energy_eV": -2.62, "lengths_Å": {"B113–O105": 1.33, "O105–H109": 4.8, "B113–Cl114": 3.0, "H109–N120": 1.06, "H109–Cl114": 1.92}, "bonded_neighbours_Å": {"O105": "B113 1.33, Si81 1.63", "H109": "N120 1.06", "Cl114": "none", "N120": "H109 1.06, C121 1.34, C119 1.34"}, "bader_charges_e": {"O105": -1.61, "H109": 0.57, "B113": 2.18, "Cl114": -0.73, "N120": -1.4}, "hirshfeld_charges_e": {"O105": -0.25, "H109": 0.09, "B113": 0.22, "Cl114": -0.27, "N120": 0.0}, "gap_eV": {"r²SCAN+rVV10": 3.57, "HSE06-D3(BJ)": 4.57}, "dipole_e_Å": 0.22}, {"state": "the surface after the step", "is": "a minimum", "lengths_Å": {"B113–O105": 1.33}, "stiff_vibrations_per_cm": [1398], "bonded_neighbours_Å": {"O105": "B113 1.33, Si81 1.64"}, "bader_charges_e": {"O105": -1.61, "B113": 2.2}, "hirshfeld_charges_e": {"O105": -0.25, "B113": 0.23}, "gap_eV": {"r²SCAN+rVV10": 6.33, "HSE06-D3(BJ)": 7.44}, "band_edges_from_the_vacuum_eV": {"r²SCAN+rVV10": {"highest_filled": -8.07, "lowest_empty": -1.74}, "HSE06-D3(BJ)": {"highest_filled": -9.0, "lowest_empty": -1.56}}, "dipole_e_Å": -0.05}, {"state": "the leaving gas", "is": "a molecule of C₅H₆NCl", "lengths_Å": {"H109–N120": 1.42, "H109–Cl114": 1.44}, "bonded_neighbours_Å": {"H109": "Cl114 1.44", "Cl114": "H109 1.44", "N120": "C121 1.33, C119 1.33"}, "hirshfeld_charges_e": {"H109": 0.04, "Cl114": -0.34, "N120": -0.05}, "homo_lumo_gap_eV": {"r²SCAN+rVV10": 3.64, "HSE06-D3(BJ)": 4.71}}]}, "structures": {"about": "Positions in Å of the reacting groups and the atoms that hold them, with the vacuum along +z. The slab is periodic in its plane, so two bonded atoms may be printed a cell apart. The minima and saddles are r²SCAN+rVV10's."}, "notes_on_the_results": {"doubts": ["No saddle was located for that, and one may lie higher.", "The barrier counts from the path's start, in which a bond has already changed, and which lies 0.41 eV below the whole adsorbed gas."]}, "run_times": ["search for the step's paths with the learned potential PET-MAD and D3(BJ) (127 atoms): 5,991 s on 16 vCPUs (AMD EPYC).", "first guesses at the step's saddles with the learned potential PET-MAD and D3(BJ) (127 atoms): 538 s on 16 vCPUs (AMD EPYC).", "searches for saddles and their ends with a learned potential, and not DFT, 3 runs (127 atoms): 33 to 417 s each on one shared H100.", "relaxations with a learned potential, and not DFT, 2 runs (114 to 127 atoms): 26 to 57 s each on one shared H100.", "checks of the proposed structures with the learned potential PET-MAD and D3(BJ), 2 runs (127 atoms): 40 to 410 s each on 8 vCPUs (AMD EPYC, Intel Xeon).", "search for the lowest product with the learned potential PET-MAD and D3(BJ) (127 atoms): 271 s on 16 vCPUs (Intel Xeon).", "single points of a molecule or a capped cluster in HSE06-D3(BJ), ωB97M-V, r²SCAN+rVV10, in a triple-zeta basis, in PySCF, 5 runs (4 to 13 atoms): 34 to 82 s each on 8 vCPUs (AMD EPYC, Intel Xeon).", "single points of a molecule or a capped cluster in HSE06-D3(BJ), ωB97M-V, r²SCAN+rVV10, in a triple-zeta basis, in PySCF, 4 runs (21 atoms): 161 to 189 s each on 16 vCPUs (AMD EPYC, Intel Xeon)."]}